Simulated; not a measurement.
{"formula": "Cd3Te2S", "space_group": "P3m1", "property": "phonon spectrum", "method": {"name": "harmonic phonons by finite displacements in r²SCAN+rVV10", "program": "The DFT code for the forces and phonopy 4.13 for the dynamical matrices, with our own scripts for the force constants, their interpolation and the sums", "known_error": "In our tests of r²SCAN on insulators without moments, the highest optical frequency at Γ, without any longitudinal shift, was typically 1.3% from the measured one (91 crystals) and the entropy at 298 K 1.2% (62), with nine in ten within about 6 and 4%, but one soft polar mode was 30% too low. Those tests had phonopy's usual interpolation, and not this one, which hasn't been tested against measurement. It's least sure for the softest sound waves, which it can make too stiff or too soft, and so for the displacements, above all in layers, chains or molecules."}, "notes": ["The force constants are from frozen waves at 8 distinct wavevectors, on a superlattice that is at least 15 Å across.", "The LO–TO splitting is from Born charges and ε∞ found by perturbation theory with r²SCAN.", "The optical frequencies at Γ are without the shift of the longitudinal modes.", "The sums over the modes are given whether or not the crystal survives to each temperature, and leave out anharmonicity and thermal expansion.", "An instability between the calculated wavevectors could be missed, as could a weak one to a uniform strain.", "The Debye temperature is that of a Debye spectrum with the same mean frequency, and can lie far from the usual one, which rests on the sound waves.", "The values leave out spin–orbit coupling.", "The remaining notes are on the crystal's structure and ground state.", "The ground state's two gaps alone don't show whether spin–orbit coupling has inverted the bands.", "Without spin–orbit coupling, a narrow gap in r²SCAN+rVV10 of a compound of Sb, Te, Hg or Tl can be too wide as well as too narrow.", "With spin–orbit coupling a gap in r²SCAN+rVV10 is usually too narrow, unless the bands are inverted, so it needn't be nearer the real one than the gap without."], "structure": {"cell": {"a": 4.448, "c": 10.931}, "sites": [["Cd", "1a", 0, 0, 0], ["Cd", "1b", "1/3", "2/3", 0.356], ["Cd", "1c", "2/3", "1/3", 0.6456], ["Te", "1a", 0, 0, 0.7436], ["Te", "1b", "1/3", "2/3", 0.0978], ["S", "1c", "2/3", "1/3", 0.4141]], "relaxed_in": "r²SCAN+rVV10", "starting_structure": "a calculated one from the Alexandria database"}, "values": {"has_imaginary_modes": false, "highest_frequency_cm-1": 284, "optical_frequencies_at_gamma_cm-1": [24, 24, 32, 32, 94, 107, 149, 149, 150, 151, 151, 160, 193, 193, 267], "highest_longitudinal_frequency_at_gamma_cm-1": 284, "frequencies_at_zone_boundary_cm-1": {"A": [18, 18, 19, 19, 32, 32, 51, 60, 121, 150, 150, 151, 151, 156, 171, 193, 193, 284], "L": [25, 28, 29, 44, 50, 53, 111, 116, 123, 147, 150, 156, 158, 158, 163, 209, 237, 260], "M": [26, 28, 34, 47, 50, 51, 104, 110, 132, 145, 153, 156, 157, 158, 163, 209, 237, 261]}, "dispersion_cm-1": {"(ζ, 0, 0)": {"ζ = 0": [0, 0, 0, 24, 24, 32, 32, 94, 107, 149, 150, 151, 151, 160, 162, 193, 219, 267], "ζ = 1/8*": [16, 18, 27, 35, 36, 37, 46, 92, 105, 149, 151, 153, 154, 158, 163, 197, 224, 265], "ζ = 1/4*": [27, 28, 31, 43, 45, 54, 72, 96, 110, 146, 153, 154, 155, 161, 163, 203, 233, 263], "ζ = 3/8*": [28, 30, 36, 42, 49, 55, 95, 107, 124, 145, 153, 155, 157, 160, 163, 208, 236, 262], "ζ = 1/2": [26, 28, 34, 47, 50, 51, 104, 110, 132, 145, 153, 156, 157, 158, 163, 209, 237, 261]}, "(ζ, ζ, 0)": {"ζ = 0": [0, 0, 0, 24, 24, 32, 32, 94, 107, 149, 150, 151, 151, 160, 162, 193, 219, 267], "ζ = 1/6": [26, 36, 38, 43, 50, 54, 78, 99, 112, 145, 152, 154, 156, 162, 163, 207, 235, 262], "ζ = 1/4*": [31, 37, 42, 48, 51, 60, 100, 111, 122, 143, 151, 152, 159, 163, 164, 217, 235, 261], "ζ = 1/3": [31, 39, 41, 52, 53, 65, 111, 112, 121, 143, 147, 150, 159, 166, 166, 224, 233, 260], "ζ = 1/2": [26, 28, 34, 47, 50, 51, 104, 110, 132, 145, 153, 156, 157, 158, 163, 209, 237, 261]}, "(0, 0, ζ)": {"ζ = 0": [0, 0, 0, 24, 24, 32, 32, 94, 107, 149, 149, 151, 151, 158, 171, 193, 193, 284], "ζ = 1/8*": [5, 5, 14, 23, 23, 32, 32, 89, 110, 149, 149, 151, 151, 157, 171, 193, 193, 284], "ζ = 1/4*": [10, 10, 23, 23, 28, 32, 32, 80, 116, 149, 149, 151, 151, 157, 171, 193, 193, 284], "ζ = 3/8*": [15, 15, 21, 21, 32, 32, 42, 69, 119, 150, 150, 151, 151, 156, 171, 193, 193, 284], "ζ = 1/2": [18, 18, 19, 19, 32, 32, 51, 60, 121, 150, 150, 151, 151, 156, 171, 193, 193, 284]}}, "density_of_states": {"bin_width_cm-1": 20, "percent_of_modes": [1, 17, 15, 2, 3, 8, 3, 24, 9, 1, 5, 6, 0, 5, 0]}, "mean_frequency_cm-1": 121, "mean_frequency_by_element_cm-1": {"Cd": 96, "Te": 112, "S": 218}, "debye_temperature_of_the_mean_frequency_K": 233, "widest_gap_cm-1": 23, "branch_groups": [{"branches": 9, "range_cm-1": [0, 132], "kinetic_energy_percent": {"Cd": 69, "Te": 28}}, {"branches": 6, "range_cm-1": [140, 171], "kinetic_energy_percent": {"Te": 57, "Cd": 42}}, {"branches": 2, "range_cm-1": [193, 237], "kinetic_energy_percent": {"S": 91}}, {"branches": 1, "range_cm-1": [260, 284], "kinetic_energy_percent": {"S": 87, "Cd": 12}}], "zero_point_energy_meV_per_atom": 22.6, "vibrational_free_energy_meV_per_atom": {"50 K": 21, "100 K": 13, "200 K": -16, "298 K": -57, "600 K": -225, "1000 K": -508}, "vibrational_entropy_J_per_K_mol_atoms": {"50 K": 9.5, "100 K": 20.2, "200 K": 34.9, "298 K": 44.3, "600 K": 61.4, "1000 K": 74.1}, "isochoric_heat_capacity_J_per_K_mol_atoms": {"50 K": 11.7, "100 K": 18.9, "200 K": 23.0, "298 K": 24.0, "600 K": 24.7, "1000 K": 24.9}, "isochoric_specific_heat_at_298_K_J_per_g_K": 0.231, "mean_on_site_force_constant_N_per_m": {"Cd": 81, "Te": 117, "S": 95}, "rms_displacement_along_one_axis_at_298_K_Å": {"Cd": 0.155, "Te": 0.139, "S": 0.124}, "rms_displacement_along_one_axis_at_0_K_Å": {"Cd": 0.049, "Te": 0.043, "S": 0.055}, "rms_displacement_by_axis_at_298_K_Å": {"Cd": {"c": 0.153, "perpendicular to c": 0.156}, "Te": {"c": 0.136, "perpendicular to c": 0.14}, "S": {"c": 0.131, "perpendicular to c": 0.121}}}, "ground_state": {"method": "r²SCAN+rVV10", "program": "dft", "energy_above_hull_meV_per_atom": 45, "magnetic_order": "none"}, "notes_on_the_results": {"notes": ["For the interpolation, each force constant, apart from the dipoles' part, which is summed by Ewald's method, is shared among its pair's periodic images, with weights that fall as the seventh power of their distance, and the shares are then adjusted to meet Born and Huang's conditions of rotational invariance and zero stress. That leaves the modes at the superlattice's own wavevectors as they were calculated.", "The zone's boundary is listed only where a wave doubles the cell. The softest mode there has 53% of its kinetic energy on Cd and 45% on Te, and moves the atoms mostly perpendicular to c.", "The dispersion's lines are in the reciprocal axes of the conventional cell, and run from Γ up to the wave that doubles the primitive cell. A point with * is interpolated, which is least sure for the lowest branches, and can make a real mode imaginary, or an imaginary one real. At ζ = 0 the longitudinal modes have their shift for that direction."]}, "run_times": {"this_property": ["r²SCAN+rVV10 single point (6 atoms, 432 k-points): 35 s on 4 vCPUs (Intel Xeon).", "r²SCAN+rVV10 single point, 72 runs: from 11 s (6 atoms, 432 k-points) to 8.0 min (36 atoms, 72 k-points) on 16 vCPUs, summing to 1.9 h.", "r²SCAN DFPT permittivity and Born charges with their ground state (6 atoms, 243 k-points, further k-points of its own for the field's response): 2.4 min on 4 vCPUs (Intel Xeon 6975P-C).", "phonopy, phonon spectrum and thermal properties from given force constants (6 atoms): 2 s on 4 vCPUs (AMD EPYC).", "phonopy, phonon spectrum and thermal properties from given force constants (6 atoms): 5 s on 1 vCPU (Intel Xeon).", "phonopy, phonon density of states from given force constants (6 atoms): 2 s on 1 vCPU (Intel Xeon).", "phonopy, phonon dispersion from given force constants (6 atoms): 1 s on 1 vCPU (Intel Xeon).", "Together these used 31 vCPU-hours."]}}